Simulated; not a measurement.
{"formula": "Sc3Ga3Al2", "space_group": "Cmcm", "property": "relaxed structure and formation energy", "method": {"name": "r²SCAN", "program": "dft", "known_error": "On alloys and other crystals with few anions or none in our tests, it missed measured formation enthalpies by 0.05 eV per atom and volumes by 1.5% on average. Its competing phases and elements may have used any of our builds. Put on one zero, their energies agreed within 0.13 meV per atom in nine of ten, but about one magnetic run in fifty ended in another state."}, "notes": ["A learned potential took the relaxation's first steps, and DFT finished it. No distortion of lower symmetry was looked for, except any that an order of spins or orbitals brings, so the crystal may be unstable against one.", "The hull is built from a list of measured and predicted phases of these elements, in the same method. Most of those were relaxed by a learned potential and then loosely by DFT, which in a few left the potential's cell as it was.", "In our tests the cohesive energies of 22 transition metals missed by 0.4 eV per atom on average, and a compound carries its elements' errors in proportion.", "The states at the Fermi level are averaged over about 0.1 eV.", "A label such as Sc1 counts that element's sites, in the structure's order.", "The formation energy is relative to hcp Sc (ferromagnetic in r²SCAN, unlike the real metal; the moments lower that metal by about 40 meV per Sc atom), α-Ga and fcc Al.", "Our list of phases has no other structure of this formula, so none was compared."], "structure": {"cell": {"a": 4.16, "b": 10.396, "c": 13.707}, "sites": [["Sc", "4c", 0, 0.1495, 0.25], ["Sc", "8f", 0, 0.4287, 0.1164], ["Ga", "4c", 0, 0.8663, 0.25], ["Ga", "8f", 0, 0.1063, 0.0437], ["Al", "8f", 0, 0.2814, 0.5999]], "relaxed_in": "r²SCAN", "before_relaxation": {"source": "a calculated one from the Alexandria database", "space_group": "Cmcm", "cell": {"a": 4.182, "b": 10.412, "c": 13.824}, "sites": [["Sc", "4c", 0, 0.1519, 0.25], ["Sc", "8f", 0, 0.4294, 0.1156], ["Ga", "4c", 0, 0.872, 0.25], ["Ga", "8f", 0, 0.1081, 0.0436], ["Al", "8f", 0, 0.2805, 0.6026]]}}, "values": {"formation_energy_eV_per_atom": -0.591, "energy_above_hull_meV_per_atom": 46, "cohesive_energy_eV_per_atom": 4.06, "band_gap_eV": 0.0, "states_at_fermi_level_per_eV_per_atom": 0.62, "unenhanced_sommerfeld_coefficient_mJ_per_K2_per_mol_of_atoms": 1.47, "density_g_per_cm3": 4.46, "volume_Å3_per_atom": 18.52, "magnetic_order": "none", "dimensions_of_bonding": 3, "is_polar": false, "nearest_neighbours_Å": {"Ga–Al": 2.51, "Sc–Ga": 2.85}, "neighbours": {"Sc1": "5 Ga (2 at 2.86, 1 at 2.94 and 2 at 3.07 Å), 4 Al at 3.01 Å and 6 Sc (2 at 3.43 and 4 at 3.60 Å)", "Sc2": "6 Ga (2 at 2.85, 2 at 2.95 and 2 at 3.05 Å), 4 Al (3 at 3.02 and 1 at 3.34 Å) and 5 Sc at 3.43 to 3.66 Å [1 more Ga at 3.50 Å]", "Ga1": "2 Al at 2.57 Å (107° apart) and 7 Sc (4 at 2.85, 1 at 2.94 and 2 at 3.07 Å)", "Ga2": "3 Al (2 at 2.51 and 1 at 2.68 Å), 1 Ga at 2.52 Å and 5 Sc (1 at 2.86, 2 at 2.95 and 2 at 3.05 Å)", "Al": "4 Ga (2 at 2.51, 1 at 2.57 and 1 at 2.68 Å) and 6 Sc (2 at 3.01, 3 at 3.02 and 1 at 3.34 Å)"}, "shortest_distances_of_other_pairs_Å": {"Al–Al": 3.5}, "lowest_mixture_of_other_formulas": [{"formula": "Sc2Ga2Al", "space_group": "P4/mbm", "share_of_atoms": 0.781, "formation_energy_eV_per_atom": -0.663, "structure_is_from": "Alexandria"}, {"formula": "ScAl3", "space_group": "Pm-3m", "share_of_atoms": 0.125, "formation_energy_eV_per_atom": -0.481, "structure_is_from": "the Materials Project"}, {"formula": "ScGa2", "space_group": "Imma", "share_of_atoms": 0.094, "formation_energy_eV_per_atom": -0.624, "structure_is_from": "the Materials Project"}], "energy_above_that_mixture_meV_per_atom": 46}, "notes_on_the_results": {"notes": ["No lower state came from starting with parallel or opposed spins."]}, "run_times": {"relaxation_and_ground_state": ["The learned potential PET-MAD, first guess at the structure, which DFT may not use (16 atoms): 20 s on 4 vCPUs (AMD EPYC).", "r²SCAN single point, 2 runs (16 atoms): 13 s (120 k-points, light settings) and 25 s (40 k-points, spin-polarised) on 4 vCPUs (AMD EPYC).", "r²SCAN single point, 9 runs: from 10 s to 21 s (both of those: 16 atoms, 120 k-points, spin-polarised, light settings) on 16 vCPUs (AMD EPYC), summing to 2.3 min.", "r²SCAN relaxation, 2 runs (16 atoms): 14 s (180 k-points, 6 steps) and 19 s (288 k-points, 5 steps) on 16 vCPUs (AMD EPYC).", "r²SCAN single point with band energies (16 atoms, 160 k-points, bands at 147 k-points): 20 s on 16 vCPUs (AMD EPYC).", "Together these used 54 vCPU-minutes."]}}